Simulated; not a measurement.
{"formula": "CaY2Se2S2", "space_group": "P2/m", "property": "orbital make-up of the electronic states", "method": {"name": "r²SCAN+rVV10, with Löwdin's projections of the states", "program": "our DFT code", "known_error": "In our tests on 61 crystals, our DFT code and VASP agreed within 0.05 eV on a centre and 1 point on a share nine times in ten, but another choice of orbitals often changes a share by 10 to 60% of itself, and typically moves a centre by 0.1 eV, or by 0.3 for an early metal's d and 0.7 for a metal's p."}, "notes": ["Our DFT code projects the states on free atoms' orbitals, made orthogonal by Löwdin's method, and our own script averages over energy, so counts and shares are approximate.", "A shell's centre is the mean energy of the middle 80% of its filled states, over all its element's atoms, and its marks are the means around their 10% and 90% points. Its count includes its share of the bonds, so a formally empty shell has one too.", "Energies are from the valence-band top, and states are counted down to −17 eV. A shell may have gaps between its marks, so its centre is a mean and needn't be a level. Weight in a distant band can pull a mark far out, and the centre too.", "The shares of the highest filled and the lowest empty state are means over any states that are degenerate with them. Those within 0.3 eV can differ, since a flatter band nearby can outweigh that state.", "The rest of the states lies in shells that aren't named, such as most elements' outer s, or in no orbital, as between the atoms. Most metals' empty p shells aren't projected on, so their neighbours' counts and shares take in part of that weight.", "The empty d shell of Ca is projected on for the shares, and not for the counts.", "The d shells of Ca and Y are wide enough to take in part of the neighbours' states, so their weight in the filled states can be too high.", "These states are calculated without spin–orbit coupling, which would split Se 4p.", "The remaining notes are on the crystal's structure and ground state.", "The gap in r²SCAN+rVV10 is typically 20 to 30% too narrow, by our tests."], "values": {"filled_shells": {"Y 4d": {"electrons_per_atom": 1.8, "centre_eV": null, "lower_mark_eV": null, "upper_mark_eV": -1.2}, "Se 4p": {"electrons_per_atom": 4.9, "centre_eV": -1.87, "lower_mark_eV": -3.0, "upper_mark_eV": -0.8}, "S 3p": {"electrons_per_atom": 4.9, "centre_eV": -1.63, "lower_mark_eV": -2.8, "upper_mark_eV": -0.5}}, "shares_within_0.3_eV_of_the_valence_band_top_percent": {"S 3p": 66, "Se 4p": 29, "Y 4d": 2, "Ca 3d": 1, "the rest": 2}, "shares_within_0.3_eV_of_the_conduction_band_bottom_percent": {"Y 4d": 66, "Ca 3d": 23, "Se 4p": 4, "S 3p": 2, "the rest": 5}, "shares_of_the_highest_filled_state_percent": {"S 3p": 62, "Se 4p": 35, "Y 4d": 1, "the rest": 2}, "shares_of_the_lowest_empty_state_percent": {"Y 4d": 65, "Ca 3d": 26, "S 3p": 3, "Se 4p": 1, "the rest": 5}}, "structure": {"cell": {"a": 6.849, "b": 4.07, "c": 6.934, "beta": 105.11}, "sites": [["Ca", "1a", 0, 0, 0], ["Y", "1f", 0, 0.5, 0.5], ["Y", "1g", 0.5, 0, 0.5], ["Se", "2n", 0.2691, 0.5, 0.2457], ["S", "2m", 0.2228, 0, 0.7148]], "relaxed_in": "r²SCAN+rVV10", "starting_structure": "a calculated one, made by putting other elements into a structure from the Materials Project or the Crystallography Open Database and relaxing it with the learned potential PET-OMat"}, "ground_state": {"method": "r²SCAN+rVV10", "program": "our DFT code", "energy_above_hull_meV_per_atom": 38, "magnetic_order": "none"}, "notes_on_the_results": {"notes": ["Part of Y 4d lies far down, among the s bands, which pull its lower mark down to −11.1 eV, and can pull its centre too, which comes out at −2.93 eV, so neither is given as a value."]}, "run_times": {"this_property": ["Our DFT code, r²SCAN+rVV10 single point with density of states, 2 runs (7 atoms, 96 k-points, 1,134-point k-mesh for the density of states): 19 to 28 s each on 16 vCPUs (AMD EPYC).", "Of these, the runs added for the analysis of the shells (methods run: r²SCAN+rVV10) used 5.1 vCPU-minutes.", "Of these, the runs added for the analysis of the band edges (methods run: r²SCAN+rVV10) used 7.5 vCPU-minutes.", "A calculation may also rest on runs that weren't added for it."]}}